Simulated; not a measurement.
{"material": "amorphous SiO₂/largely crystalline HfO₂ with an oxide layer of 75% Ba and 25% Sc", "family": "dipole layers between amorphous silica and largely crystalline hafnia", "design": {"dopant": "Ba", "codopant": "Sc", "share": 25}, "added_cations_1e14_per_cm2": {"Ba": 5.44, "Sc": 1.81}, "method": "Learned potentials made this structure. NEP89 quenched the two films, and PET-MAD relaxed them, and then, with every mass set to 25 u, melted the middle of the stack at 5000 K, held it at 3200 K for 4.5 ps, cooled it to 1400 K in 9 ps and then to 100 K, and relaxed it. r²SCAN at 500 eV (PAW, Γ point, dipole correction) then relaxed it for up to 12 steps, towards 0.12 eV/Å. Atoms tagged 0 stayed where the potentials put them, and those tagged 2 moved as one body. The undoped stacks' and crystalline oxides' values were calculated beforehand in the DFT code, with the same PAW files. A threshold shift is the vacuum step of a blank, which is the same stack with a layer of HfO₂, less this stack's.", "check_against_measurements": "This method missed its check: for six elements, differences between mean shifts were 0.32 V off, where 0.25 was allowed and predicting no change gives 0.44. That supports a large change's direction, and not its size. The other quantities are unchecked. No measured shift was compared for Ba. Measured with Sc alone, in other stacks: −0.05 V for a whole film of its oxide, with fixed charge taken out (Adachi et al., ECS Transactions 11(4), 157, 2007).", "limits": "There is no silicon channel, gate metal or fixed charge, and the layer was put at the interface by hand. The potentials have no explicit long-range electrostatics. PET-MAD's energies favour large dipoles more than r²SCAN's do, so it probably exaggerates differences between layers. The slab's free faces can set its gap. The melt's height is fixed by an assumed volume for each oxide, which the added thickness mostly repeats.", "note": "This is one small glass. Its step scatters from glass to glass by 0.6 to 1.2 V, depending on the layer, so only the mean of many is a prediction. A state's shares are as the DFT code divides it among the atoms, and another division would give other shares.", "zero_of_the_shifts": "The blank only adds HfO₂ to HfO₂, which should shift nothing, yet its vacuum step lies 0.26 ± 0.05 V from that of the stack with no layer, for an unknown cause. So the zero of these shifts is unsure by about that much, and those from the blank were mostly more negative than the measured ones.", "threshold_shift_of_all_cells_V": {"mean": -1.13, "standard_error": 0.088, "cells": 126, "mean_from_the_stack_with_no_layer": -0.873}, "r2SCAN": {"vacuum_step_hafnia_less_silica_eV": -0.182, "slab_gap_eV": 2.896, "highest_filled_state_shares": {"Si": 0.0, "O": 0.83, "Hf": 0.0, "Ba": 0.17, "Sc": 0.0}, "lowest_empty_state_shares": {"Si": 0.0, "O": 0.41, "Hf": 0.59, "Ba": 0.0, "Sc": 0.0}, "threshold_shift_V": -0.979, "largest_force_left_eV_per_angstrom": 0.093, "dopants": {"Ba": {"effective_coordination_number": 4.91, "oxygen_bond_angstrom": 2.655, "share_of_its_oxygens_on_Si": 0.65, "share_of_its_oxygens_on_Hf": 0.35}, "Sc": {"effective_coordination_number": 5.22, "oxygen_bond_angstrom": 2.099, "share_of_its_oxygens_on_Si": 0.27, "share_of_its_oxygens_on_Hf": 0.82}}, "Si_O_Si_bridges": 43, "oxygens_on_one_Si": 10, "O_O_bonds": 0}, "structure_from_the_learned_potentials": {"cell_angstrom": [10.5, 10.5, 30.0], "elements": "Si Si O O Si O Si O Si Si O O O O O O Si O O Si O O Si O O O O O Si O O O O Si O O Si Si O O Si O Si Si O O Si Si O O O O O O Si O O O O O O O Si O O Si O Si Si O O Si O O O O O O Hf O Hf O O O Hf O O O O O O O Hf O O Hf O O O Hf O Hf Hf Hf Hf O Hf O Hf Hf O Hf O O O O O Hf O O Hf Hf O O Hf Hf O O O O O O O O O Hf Hf O O O Hf O Hf Hf Ba Sc O Ba Ba O O O Ba O Ba O Sc O O O Ba", "tags": "01010000111000011101111001001111111001100001110001010110001110011110111022211112211121111122122211112122122121122121211221212111121112221121111211111111111111111", "positions_angstrom": [[4.026, 0.804, 6.227], [8.103, 3.868, 11.908], [7.85, 9.579, 5.381], [6.892, 7.312, 10.078], [6.425, 9.243, 6.138], [7.815, 1.216, 8.594], [9.622, 6.257, 6.056], [5.628, 2.714, 8.874], [3.54, 8.643, 9.8], [2.797, 2.48, 10.841], [0.917, 5.807, 11.709], [0.784, 2.546, 5.536], [5.471, 4.987, 5.587], [0.204, 5.222, 5.356], [9.85, 6.064, 7.675], [4.541, 7.677, 8.886], [6.872, 2.006, 9.674], [2.298, 9.566, 9.243], [6.724, 6.075, 7.648], [5.892, 6.672, 8.995], [10.444, 4.337, 9.793], [3.602, 3.701, 10.231], [0.442, 4.287, 11.327], [9.876, 7.841, 5.709], [8.093, 5.905, 5.546], [4.451, 9.582, 10.733], [2.8, 4.302, 5.475], [1.184, 4.244, 7.548], [7.215, 6.907, 11.642], [6.174, 1.005, 10.711], [1.454, 6.367, 9.194], [2.01, 1.721, 9.648], [7.327, 3.313, 13.208], [4.729, 4.025, 9.138], [5.453, 5.304, 9.752], [3.598, 0.368, 7.76], [8.024, 10.09, 8.504], [1.257, 7.042, 10.654], [6.07, 6.97, 12.715], [4.524, 2.376, 6.071], [1.084, 0.961, 5.839], [5.212, 10.276, 5.754], [9.383, 9.387, 5.95], [9.333, 9.033, 11.199], [6.175, 2.234, 15.308], [3.689, 1.444, 11.691], [1.238, 4.073, 5.937], [2.177, 0.593, 8.549], [4.113, 4.438, 7.728], [8.274, 3.857, 15.61], [6.049, 7.687, 5.74], [2.729, 7.684, 10.903], [2.629, 0.649, 5.358], [8.416, 9.545, 9.952], [7.622, 2.622, 14.726], [6.734, 9.429, 7.741], [9.28, 9.691, 7.556], [1.032, 0.646, 7.427], [7.744, 3.052, 10.554], [1.602, 3.185, 11.71], [2.346, 7.956, 15.652], [10.432, 10.447, 5.258], [4.257, 4.004, 6.17], [8.393, 7.98, 12.048], [9.728, 3.729, 12.253], [0.853, 8.549, 15.97], [5.476, 10.362, 12.997], [0.467, 5.274, 8.568], [4.99, 0.364, 11.603], [0.082, 8.114, 10.655], [0.458, 9.933, 15.166], [6.55, 6.152, 6.054], [5.465, 9.824, 23.931], [7.931, 8.405, 22.588], [2.916, 9.948, 24.044], [9.002, 10.112, 19.862], [3.217, 5.739, 13.813], [0.138, 1.463, 21.963], [4.2, 8.509, 16.581], [10.438, 9.976, 24.087], [9.767, 1.401, 23.734], [0.838, 1.07, 18.448], [10.5, 8.057, 21.92], [7.866, 6.34, 20.749], [9.534, 4.739, 23.601], [3.87, 10.154, 20.18], [8.672, 1.415, 14.639], [1.099, 10.058, 20.514], [5.344, 5.085, 21.909], [0.254, 4.803, 21.968], [3.027, 6.606, 23.972], [7.955, 4.553, 22.417], [4.769, 1.521, 19.96], [0.531, 3.064, 23.88], [8.4, 6.431, 24.062], [6.687, 10.01, 22.361], [5.585, 3.595, 19.784], [4.155, 10.242, 15.694], [8.8, 1.592, 18.056], [2.219, 10.051, 18.917], [5.495, 1.349, 22.125], [5.105, 8.464, 19.666], [4.17, 8.288, 23.482], [1.86, 3.06, 22.355], [9.339, 3.443, 17.265], [2.683, 8.315, 22.068], [1.572, 10.011, 22.438], [4.952, 6.468, 19.52], [4.222, 1.101, 23.735], [9.899, 1.441, 19.943], [2.074, 6.232, 20.308], [9.592, 8.08, 23.639], [0.34, 6.491, 23.943], [5.46, 8.241, 21.797], [2.76, 4.853, 22.127], [8.318, 2.565, 20.578], [5.748, 1.792, 24.742], [3.855, 4.913, 20.138], [10.03, 6.953, 19.057], [8.618, 3.011, 24.443], [6.896, 6.38, 22.544], [0.743, 5.323, 19.101], [8.006, 0.921, 23.013], [0.171, 3.376, 19.277], [4.29, 4.988, 23.636], [7.34, 10.373, 18.454], [5.471, 7.314, 15.717], [3.292, 2.846, 16.143], [8.37, 9.737, 16.839], [3.446, 3.065, 23.805], [3.234, 2.912, 20.555], [8.16, 4.615, 18.419], [0.289, 4.875, 17.176], [5.519, 6.817, 23.918], [2.7, 1.197, 22.213], [1.654, 6.515, 22.373], [7.411, 4.255, 20.184], [6.351, 10.362, 20.378], [5.978, 4.344, 24.422], [2.616, 4.516, 18.473], [1.994, 2.743, 17.613], [5.92, 1.368, 18.247], [8.982, 8.013, 20.259], [6.807, 2.858, 23.503], [7.995, 6.97, 16.992], [10.106, 0.354, 16.829], [0.856, 9.208, 17.493], [5.173, 4.891, 14.649], [1.098, 5.443, 14.739], [0.387, 2.343, 16.302], [10.219, 7.45, 15.663], [3.324, 1.284, 18.277], [0.536, 1.291, 13.571], [3.328, 8.384, 18.429], [7.617, 9.593, 14.18], [9.741, 10.202, 12.17], [4.721, 1.445, 16.503], [7.33, 8.299, 19.204], [5.646, 9.28, 17.833], [7.907, 5.424, 11.628], [3.888, 8.084, 13.32]]}, "structure_after_r2SCAN": {"cell_angstrom": [10.5, 10.5, 30.0], "elements": "Si Si O O Si O Si O Si Si O O O O O O Si O O Si O O Si O O O O O Si O O O O Si O O Si Si O O Si O Si Si O O Si Si O O O O O O Si O O O O O O O Si O O Si O Si Si O O Si O O O O O O Hf O Hf O O O Hf O O O O O O O Hf O O Hf O O O Hf O Hf Hf Hf Hf O Hf O Hf Hf O Hf O O O O O Hf O O Hf Hf O O Hf Hf O O O O O O O O O Hf Hf O O O Hf O Hf Hf Ba Sc O Ba Ba O O O Ba O Ba O Sc O O O Ba", "tags": "01010000111000011101111001001111111001100001110001010110001110011110111022211112211121111122122211112122122121122121211221212111121112221121111211111111111111111", "positions_angstrom": [[4.026, 0.804, 6.227], [8.049, 3.909, 11.919], [7.85, 9.579, 5.381], [6.852, 7.336, 10.084], [6.425, 9.243, 6.138], [7.815, 1.216, 8.594], [9.622, 6.257, 6.056], [5.628, 2.714, 8.874], [3.521, 8.637, 9.807], [2.775, 2.477, 10.85], [0.895, 5.812, 11.721], [0.784, 2.546, 5.536], [5.471, 4.987, 5.587], [0.204, 5.222, 5.356], [9.85, 6.064, 7.675], [4.515, 7.672, 8.876], [6.865, 1.999, 9.681], [2.285, 9.566, 9.234], [6.724, 6.075, 7.648], [5.875, 6.675, 9.0], [10.454, 4.334, 9.793], [3.579, 3.698, 10.226], [0.416, 4.302, 11.342], [9.876, 7.841, 5.709], [8.093, 5.905, 5.546], [4.427, 9.577, 10.738], [2.8, 4.302, 5.475], [1.184, 4.244, 7.548], [7.154, 6.925, 11.657], [6.162, 0.974, 10.686], [1.393, 6.411, 9.208], [2.001, 1.722, 9.643], [7.253, 3.393, 13.222], [4.72, 4.018, 9.145], [5.442, 5.302, 9.75], [3.598, 0.368, 7.76], [8.024, 10.09, 8.504], [1.221, 7.062, 10.687], [5.984, 6.922, 12.705], [4.524, 2.376, 6.071], [1.084, 0.961, 5.839], [5.212, 10.276, 5.754], [9.383, 9.387, 5.95], [9.276, 9.066, 11.264], [5.962, 2.43, 15.339], [3.689, 1.445, 11.676], [1.238, 4.073, 5.937], [2.177, 0.593, 8.549], [4.113, 4.438, 7.728], [8.062, 4.011, 15.662], [6.049, 7.687, 5.74], [2.707, 7.683, 10.902], [2.629, 0.649, 5.358], [8.434, 9.551, 9.951], [7.438, 2.759, 14.789], [6.734, 9.429, 7.741], [9.28, 9.691, 7.556], [1.032, 0.646, 7.427], [7.706, 3.059, 10.576], [1.572, 3.185, 11.71], [2.144, 8.231, 15.678], [10.432, 10.447, 5.258], [4.257, 4.004, 6.17], [8.3, 8.025, 12.082], [9.68, 3.755, 12.246], [0.65, 8.812, 15.994], [5.471, 10.362, 13.0], [0.467, 5.274, 8.568], [4.984, 0.356, 11.604], [0.069, 8.157, 10.786], [0.238, 10.234, 15.28], [6.55, 6.152, 6.054], [5.177, 9.99, 24.037], [7.643, 8.571, 22.694], [2.628, 10.114, 24.15], [8.682, 10.351, 20.063], [3.088, 5.863, 13.942], [-0.159, 1.622, 22.053], [4.009, 8.771, 16.619], [10.151, 10.141, 24.193], [9.479, 1.567, 23.84], [0.557, 1.22, 18.696], [10.196, 8.187, 22.044], [7.553, 6.52, 20.848], [9.246, 4.904, 23.707], [3.582, 10.256, 20.31], [8.495, 1.551, 14.772], [0.834, 10.043, 20.648], [5.072, 5.218, 22.005], [-0.035, 4.956, 22.07], [2.739, 6.771, 24.078], [7.667, 4.719, 22.523], [4.493, 1.621, 20.032], [0.243, 3.23, 23.987], [8.112, 6.596, 24.168], [6.399, 10.175, 22.467], [5.134, 3.715, 19.902], [3.949, 10.493, 15.724], [8.526, 1.787, 18.176], [1.934, 10.137, 19.051], [5.207, 1.515, 22.231], [4.835, 8.618, 19.748], [3.882, 8.453, 23.588], [1.572, 3.226, 22.461], [9.034, 3.691, 17.406], [2.395, 8.48, 22.174], [1.284, 10.177, 22.544], [4.656, 6.6, 19.658], [3.934, 1.267, 23.841], [9.524, 1.705, 20.072], [1.756, 6.428, 20.432], [9.304, 8.246, 23.745], [0.052, 6.656, 24.049], [5.181, 8.414, 21.891], [2.473, 5.018, 22.234], [7.934, 2.813, 20.663], [5.46, 1.957, 24.849], [3.477, 5.09, 20.215], [9.738, 7.246, 19.246], [8.33, 3.176, 24.549], [6.608, 6.545, 22.651], [0.391, 5.571, 19.215], [7.718, 1.086, 23.119], [-0.181, 3.618, 19.314], [4.002, 5.154, 23.742], [7.08, 10.563, 18.57], [5.282, 7.617, 15.695], [3.063, 3.066, 16.442], [8.183, 9.927, 16.998], [3.158, 3.231, 23.912], [2.678, 3.077, 20.455], [7.674, 4.751, 18.509], [-0.332, 5.354, 17.339], [5.231, 6.983, 24.025], [2.412, 1.362, 22.32], [1.366, 6.681, 22.48], [6.953, 4.478, 20.286], [6.041, 10.561, 20.467], [5.69, 4.51, 24.529], [2.216, 4.835, 18.501], [1.789, 2.874, 17.952], [5.673, 1.569, 18.361], [8.652, 8.248, 20.447], [6.52, 3.024, 23.609], [7.955, 7.162, 17.134], [9.878, 0.596, 16.984], [0.616, 9.396, 17.547], [5.113, 5.108, 14.759], [1.033, 5.619, 15.049], [0.193, 2.652, 16.587], [10.032, 7.724, 15.604], [3.088, 1.322, 18.387], [0.328, 1.489, 13.637], [3.11, 8.536, 18.466], [7.608, 9.649, 14.293], [9.652, 10.248, 12.238], [4.488, 1.663, 16.599], [7.042, 8.499, 19.32], [5.394, 9.503, 17.923], [7.895, 5.463, 11.601], [3.805, 8.16, 13.361]]}, "run_times": ["melt and quench of 2 cells with the learned potential PET-MAD, 64 runs (161 atoms): 2,143 to 4,355 s each on 4 vCPUs (AMD EPYC, Intel Xeon).", "r²SCAN relaxation, 127 runs (161 atoms): 105 to 1,159 s each on 16 vCPUs (AMD EPYC, Intel Xeon).", "HSE06 single point, 4 runs (161 atoms): 403 to 1,160 s each on 16 vCPUs (AMD EPYC, Intel Xeon)."]}